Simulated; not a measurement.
{"formula": "CaZnGa", "space_group": "P6_3/mmc", "property": "optical response and colour of a metal", "method": {"name": "r²SCAN", "program": "dft", "known_error": "In our tests on 21 metals, its reflectance near 633 nm missed the measured one by 4 percentage points in the median, but by 19 to 28 in copper, TiN and AuAl₂, and in an earlier test by 38 in VN."}, "notes": ["The spectrum is that of independent particles, without local fields or spin–orbit coupling. The free electrons' damping isn't calculated, but taken as 0.1 eV. The transitions between bands are smeared by 0.1 eV, and their lifetimes, which would smooth peaks and dips, are left out.", "A reflectance is a flat surface's at normal incidence, and the colour is that of its mirror reflection in daylight. They and ε are means over polarisations. The film is free-standing and has that mean ε, and the sunlight is AM1.5G. The sphere is far smaller than the wavelength, and a value for a range is a mean over photon energy.", "The lowest plasmon is taken as the first energy at which ε₁ rises through zero with an ε₂ under 2, or under 5 if that zero is sharp. The strongest peak of energy loss can lie far higher. Over 8 eV ε₁ often grazes zero, so the plasmon can be many eV wide, and another zero could have counted. Its energy hasn't been tested against measurement."], "caution": "The crystal's structure or ground state is in some doubt; see the notes after the results.", "values": {"unscreened_plasma_energy_of_free_electrons_eV": 5.64, "least_unscreened_plasma_energy_over_polarisations_eV": 4.52, "polarisation_of_plasmon_and_onset": "along c", "lowest_plasmon_eV": 12.36, "interband_onset_eV": null, "reflectance_percent": {"450 nm": 46, "550 nm": 64, "633 nm": 69, "650 nm": 69}, "permittivity_at_633_nm": {"ε1": -8.8, "ε2": 21}, "interband_ε2": {"0.5 eV": 17, "0.75 eV": 19, "1 eV": 14, "1.25 eV": 14, "1.5 eV": 20, "2 eV": 19, "3 eV": 6.9, "5 eV": 5.0}, "plasmonic_quality_−ε1/ε2_at_633_nm": 0.43, "colour_CIELAB": {"L*": 84, "a*": -1, "b*": 16, "C*": 16}, "sunlight_absorbed_by_an_opaque_piece_percent": 36, "daylight_through_a_10_nm_film_percent": 31, "width_of_hyperbolic_range_eV": 0.0, "absorption_of_a_small_sphere_in_water_um2_per_um3": {"400 to 700 nm": 29, "700 to 1350 nm": 4.4}, "mean_interband_ε2_from_800_to_2500_nm": 16}, "structure": {"cell": {"a": 4.452, "c": 7.403}, "sites": [["Ca", "2a", 0, 0, 0], ["Zn", "2c", "1/3", "2/3", 0.25], ["Ga", "2d", "1/3", "2/3", 0.75]], "relaxed_in": "r²SCAN", "starting_structure": "a calculated one from the Alexandria database"}, "ground_state": {"method": "r²SCAN", "program": "dft", "energy_above_hull_meV_per_atom": 27, "magnetic_order": "none"}, "notes_on_the_results": {"notes": ["The free electrons' plasma energy is 5.64 eV (4.5 across c and 7.4 along c). The plasmon is given for light polarised along c, where the crystal conducts best. That polarisation's ε₁ first rises through zero at 2.74 eV, but with an ε₂ of 5.3 that is too damped to count as a plasmon. The lowest zero that is sharp, or has little loss, is the plasmon at 12.36 eV.", "Up to 8 eV, the mean ε₂ of the transitions between bands has local peaks of 22 at 1.8 eV and 11 at 3.7 eV. For light polarised along c, the ε₂ of the transitions between bands is already over 1 at 0.3 eV, the lowest energy that is looked at, so no onset is given. A clear window, in which it stays under 1 just above the plasmon, is looked for only where the plasmon lies under 5 eV.", "At 633 nm, depending on the polarisation, it reflects 66% across c and 75% along c, a contrast of 9 points.", "The absorption of a small sphere of it in water has no strong, clear peak between 0.5 and 5 eV, but rises to 86 μm² per μm³ by 5 eV. The sphere's plasmon needs ε₁ near −3.5 and a small ε₂.", "From 1.09 eV to 1.81 eV, ε₁ is negative for one polarisation and positive for another, and that is the widest of several such stretches. But to count as hyperbolic it has to be larger in size than ε₂ in both, and no such range is 0.05 eV wide. Within that stretch it comes nearest at 1.28 eV, where ε is 10 + 23i across c and −26 + 5.0i along c.", "The remaining notes are on the crystal's structure and ground state.", "The crystal lies 27 meV per atom above another structure of this formula, one from our own calculations in space group Imm2."]}, "run_times": {"this_property": ["r²SCAN single point with independent-particle optics (6 atoms, 600 k-points, 83 bands, k·p interpolation between the k-points): 73 s on 4 vCPUs (Intel Xeon)."]}}